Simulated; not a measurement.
{"formula": "Mg2MoRu", "space_group": "P4mm", "property": "relaxed structure and formation energy", "method": {"name": "r²SCAN", "program": "dft", "known_error": "On alloys and other crystals with few anions or none in our tests, it missed measured formation enthalpies by 0.05 eV per atom and volumes by 1.5% on average. Its competing phases and elements may have used any of our builds. Put on one zero, their energies agreed within 0.13 meV per atom in nine of ten, but about one magnetic run in fifty ended in another state."}, "notes": ["A learned potential took the relaxation's first steps, and DFT finished it. No distortion of lower symmetry was looked for, except any that an order of spins or orbitals brings, so the crystal may be unstable against one.", "The hull is built from a list of measured and predicted phases of these elements, in the same method. Most of those were relaxed by a learned potential and then loosely by DFT, which in a few left the potential's cell as it was.", "In our tests the cohesive energies of 22 transition metals missed by 0.4 eV per atom on average, and a compound carries its elements' errors in proportion.", "The states at the Fermi level are averaged over about 0.1 eV.", "A label such as Mg1 counts that element's sites, in the structure's order.", "The formation energy is relative to hcp Mg, bcc Mo and hcp Ru.", "Our list of phases has no other structure of this formula, so none was compared."], "structure": {"cell": {"a": 3.076, "c": 7.186}, "sites": [["Mg", "1a", 0, 0, 0], ["Mg", "1b", 0.5, 0.5, 0.306], ["Mo", "1a", 0, 0, 0.5685], ["Ru", "1b", 0.5, 0.5, 0.7584]], "relaxed_in": "r²SCAN", "before_relaxation": {"source": "a calculated one from the Alexandria database", "space_group": "P4mm", "cell": {"a": 3.103, "c": 7.18}, "sites": [["Mg", "1a", 0, 0, 0], ["Mg", "1b", 0.5, 0.5, 0.3044], ["Mo", "1a", 0, 0, 0.5662], ["Ru", "1b", 0.5, 0.5, 0.7578]]}}, "values": {"formation_energy_eV_per_atom": -0.002, "energy_above_hull_meV_per_atom": 85, "cohesive_energy_eV_per_atom": 3.84, "band_gap_eV": 0.0, "states_at_fermi_level_per_eV_per_atom": 0.3, "unenhanced_sommerfeld_coefficient_mJ_per_K2_per_mol_of_atoms": 0.7, "density_g_per_cm3": 6.0, "volume_Å3_per_atom": 17.0, "magnetic_order": "none", "dimensions_of_bonding": 3, "is_polar": true, "nearest_neighbours_Å": {"Mo–Ru": 2.57, "Mg–Ru": 2.78, "Mg–Mo": 2.88}, "neighbours": {"Mg1": "4 Ru at 2.78 Å, 8 Mg (4 at 3.08 and 4 at 3.09 Å) and 1 Mo at 3.10 Å", "Mg2": "4 Mo at 2.88 Å and 8 Mg (4 at 3.08 and 4 at 3.09 Å)", "Mo": "4 Ru at 2.57 Å, 5 Mg (4 at 2.88 and 1 at 3.10 Å) and 4 Mo at 3.08 Å", "Ru": "4 Mo at 2.57 Å, 4 Mg at 2.78 Å and 4 Ru at 3.08 Å"}, "lowest_mixture_of_other_formulas": [{"formula": "Mg3Ru2", "space_group": "P4_132", "share_of_atoms": 0.625, "formation_energy_eV_per_atom": -0.138, "structure_is_from": "the Materials Project"}, {"formula": "Mo", "share_of_atoms": 0.25}, {"formula": "Mg", "share_of_atoms": 0.125}], "energy_above_that_mixture_meV_per_atom": 85}, "notes_on_the_results": {"notes": ["No lower state came from starting with parallel or opposed spins.", "Its electrons could fill whole bands, but these overlap the next by at least 1.03 eV."]}, "run_times": {"relaxation_and_ground_state": ["The learned potential PET-MAD, first guess at the structure, which DFT may not use (4 atoms): 13 s on 4 vCPUs (AMD EPYC).", "r²SCAN single point, 10 runs: from 6 s (4 atoms, 486 k-points, light settings) to 41 s (8 atoms, 256 k-points, spin-polarised, light settings) on 4 vCPUs (Intel Xeon), summing to 3.3 min.", "r²SCAN relaxation (4 atoms, 576 k-points, 6 steps): 18 s on 4 vCPUs (Intel Xeon).", "r²SCAN relaxation (4 atoms, 3,072 k-points, 7 steps): 20 s on 16 vCPUs (Intel Xeon).", "r²SCAN single point with band energies (4 atoms, 648 k-points, bands at 286 k-points): 15 s on 4 vCPUs (Intel Xeon).", "Together these used 22 vCPU-minutes."]}}